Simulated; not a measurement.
{"formula": "AlVO3", "space_group": "P1", "property": "orbital make-up of the electronic states", "method": {"name": "r²SCAN+U (U = 1 eV on V), with Löwdin's projections of the states", "program": "our DFT code", "known_error": "In our tests on eleven compounds of Cr to Ni, VASP's U, which acts on other orbitals than our DFT code's, gave the d states 1 to 9 points more of the valence edge, in one made the lowest empty state another band's, and moved the d states' centre up by up to 0.4 eV and the anion's p down by up to 0.6 in the five where those were compared, while another choice of orbitals often changes a share by 10 to 60% of itself."}, "notes": ["Our DFT code projects the states on free atoms' orbitals, made orthogonal by Löwdin's method, and our own script averages over energy, so counts and shares are approximate.", "A shell's centre is the mean energy of the middle 80% of its filled states, over all its element's atoms, and its marks are the means around their 10% and 90% points. Its count includes its share of the bonds, so a formally empty shell has one too.", "What a shell has below the lowest energy that is counted, as in the 2s bands of N, O and F, is left out, so its count can be short.", "Energies are from the valence-band top, and states are counted down to −12 eV. A shell may have gaps between its marks, so its centre is a mean and needn't be a level. Weight in a distant band can pull a mark far out, and the centre too.", "The U lowers the filled states of the shell that it acts on and raises the empty ones, so these figures depend on its size.", "The shares of the highest filled and the lowest empty state are means over any states that are degenerate with them. Those within 0.3 eV can differ, since a flatter band nearby can outweigh that state.", "The rest of the states lies in shells that aren't named, such as most elements' outer s, or in no orbital, as between the atoms. Most metals' empty p shells aren't projected on, so their neighbours' counts and shares take in part of that weight.", "The remaining notes are on the crystal's structure and ground state.", "In our tests on oxides, the gap in r²SCAN with a U missed measured ones by 0.5 eV on average, and was about as often too wide as too narrow.", "r²SCAN+U can choose the wrong magnetic order, or give one to a crystal that really has none.", "With a U, an order of the d orbitals can distort a crystal far more than it really does."], "caution": "The crystal's structure or ground state is in some doubt; see the notes after the results.", "values": {"filled_shells": {"Al 3p": {"electrons_per_atom": 0.6, "centre_eV": -6.36, "lower_mark_eV": -7.8, "upper_mark_eV": -4.3}, "V 3d": {"electrons_per_atom": 3.2, "centre_eV": -2.83, "lower_mark_eV": -6.7, "upper_mark_eV": -0.4}, "O 2p": {"electrons_per_atom": 5.1, "centre_eV": -5.09, "lower_mark_eV": -7.4, "upper_mark_eV": -3.1}}, "shares_within_0.3_eV_of_the_valence_band_top_percent": {"V 3d": 78, "O 2p": 20, "Al 3p": 1, "the rest": 2}, "shares_within_0.3_eV_of_the_conduction_band_bottom_percent": {"V 3d": 86, "O 2p": 12, "Al 3p": 1, "the rest": 2}, "shares_of_the_highest_filled_state_percent": {"V 3d": 77, "O 2p": 21, "Al 3p": 1, "the rest": 2}, "shares_of_the_lowest_empty_state_percent": {"V 3d": 87, "O 2p": 10, "the rest": 2}}, "structure": {"cell": {"a": 5.764, "b": 5.775, "c": 12.982, "alpha": 77.66, "beta": 77.26, "gamma": 89.91}, "sites": [["Al", "1a", 0, 0, 0], ["Al", "1a", 0.0004, 0.4834, 0.0004], ["Al", "1a", 0.125, 0.8555, 0.7513], ["Al", "1a", 0.3285, 0.3252, 0.3381], ["Al", "1a", 0.5353, 0.7752, 0.9295], ["Al", "1a", 0.6593, 0.651, 0.6769], ["Al", "1a", 0.7822, 0.5263, 0.4304], ["Al", "1a", 0.8762, 0.1272, 0.2436], ["V", "1a", 0.0029, 0.9886, 0.5037], ["V", "1a", 0.169, 0.6583, 0.1738], ["V", "1a", 0.3291, 0.8266, 0.3367], ["V", "1a", 0.3325, 0.3213, 0.8386], ["V", "1a", 0.4898, 0.9908, 0.5019], ["V", "1a", 0.6558, 0.6595, 0.1731], ["V", "1a", 0.6642, 0.1604, 0.6776], ["V", "1a", 0.8296, 0.3193, 0.8386], ["O", "1a", 0.0761, 0.0609, 0.8403], ["O", "1a", 0.0771, 0.5603, 0.3435], ["O", "1a", 0.0795, 0.5735, 0.844], ["O", "1a", 0.0884, 0.0852, 0.3306], ["O", "1a", 0.2118, 0.2443, 0.9925], ["O", "1a", 0.226, 0.739, 0.0054], ["O", "1a", 0.2496, 0.7727, 0.4927], ["O", "1a", 0.2551, 0.2198, 0.4839], ["O", "1a", 0.4032, 0.4299, 0.1921], ["O", "1a", 0.4112, 0.8781, 0.1801], ["O", "1a", 0.4274, 0.8948, 0.6714], ["O", "1a", 0.4387, 0.4174, 0.686], ["O", "1a", 0.5694, 0.5671, 0.3439], ["O", "1a", 0.5756, 0.0649, 0.8419], ["O", "1a", 0.5817, 0.0918, 0.3311], ["O", "1a", 0.5849, 0.5809, 0.8376], ["O", "1a", 0.7394, 0.7394, 0.5154], ["O", "1a", 0.741, 0.2305, 0.511], ["O", "1a", 0.7685, 0.7398, 0.0057], ["O", "1a", 0.793, 0.2477, 0.9907], ["O", "1a", 0.8714, 0.4094, 0.6844], ["O", "1a", 0.9045, 0.8871, 0.671], ["O", "1a", 0.92, 0.4219, 0.1586], ["O", "1a", 0.9197, 0.9107, 0.1596]], "relaxed_in": "r²SCAN+U (U = 1 eV on V)", "starting_structure": "a calculated one from the Materials Project"}, "ground_state": {"method": "r²SCAN+U", "program": "our DFT code", "energy_above_hull_meV_per_atom": 92, "magnetic_order": "ferrimagnetic", "kind_of_order_is_decided_in_this_method": false}, "notes_on_the_results": {"notes": ["The remaining notes are on the crystal's structure and ground state.", "The crystal's structure is within 0.1 Å of space group Cm.", "The crystal's relaxation began in space group Cm with 40 atoms in the primitive cell, and didn't keep that symmetry.", "Another structure of this formula, one from the Materials Project in space group R-3, lies 68 meV per atom below the crystal.", "The magnetic order is undecided, since the lowest states are too close to rank with confidence. Its opposed V moments are equal, as in an antiferromagnet, and it counts as ferrimagnetic only because no symmetry relates their sites.", "The gap depends on the order: in r²SCAN+U and on the same k-points, another state, with a net moment of 0.5 μB per formula unit, has a gap that is 0.06 eV wider.", "The electrons with a U may settle in several states, and this is the lowest that a search found in this cell."]}, "run_times": {"this_property": ["Our DFT code, r²SCAN+U single point with density of states (40 atoms, 75 k-points, 500-point k-mesh for the density of states, spin-polarised): 13 min on 16 vCPUs (AMD EPYC)."]}}